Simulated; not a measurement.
{"formula": "Sr2V2O7", "space_group": "C2/m", "property": "elastic stiffness", "method": {"name": "r²SCAN, from the stresses under strains of about 1% with the atoms relaxed, at 0 K", "program": "dft", "known_error": "In our tests of r²SCAN on semiconductors and insulators without moments, the bulk modulus was typically 6% from the measured one (167 crystals), and the shear modulus 4%, mostly too high (57)."}, "notes": ["The constants are the independent ones, in Voigt's notation, with x along a and y in the plane of a and b.", "The first three moduli are a polycrystal's, as Hill's means of Reuss's and Voigt's bounds, and they give the sound speeds and the Debye temperature. The hydrostatic bulk modulus is a single crystal's, in the limit of zero pressure. The minimum conductivity is Cahill's estimate of what vibrations alone would carry in the same solid fully disordered, at high temperature, and isn't the crystal's.", "An elastically stable crystal can still have unstable vibrations.", "The remaining notes are on the crystal's structure and ground state.", "In our tests on thirteen oxides of pentavalent V, the gap in r²SCAN was from 13% narrower than the measured one to 30% wider, and more often wider."], "caution": "Some of these results are doubtful; see the notes after them.", "values": {"bulk_modulus_GPa": 64.6, "shear_modulus_GPa": 22.8, "young_modulus_GPa": 61.3, "poisson_ratio": 0.34, "elastically_stable": true, "elastic_constants_GPa": {"C11": 142, "C12": 44.5, "C13": 54.7, "C22": 80.8, "C23": 53.4, "C33": 85.1, "C44": 35.4, "C55": 41.7, "C66": 22.2, "C15": -14.7, "C25": 23.4, "C35": 5.8, "C46": 21.2}, "density_g_per_cm3": 3.57, "hydrostatic_bulk_modulus_GPa": 61.1, "bulk_modulus_bounds_GPa": [61.1, 68.1], "shear_modulus_bounds_GPa": [15.4, 30.2], "universal_anisotropy_index": 4.9, "bulk_over_shear_modulus": 2.83, "young_moduli_along_x_y_z_GPa": [89.1, 34.2, 43.9], "linear_compressibilities_along_x_y_z_per_TPa": [1.39, 10.0, 4.97], "longitudinal_sound_speed_km_per_s": 5.16, "transverse_sound_speed_km_per_s": 2.53, "mean_sound_speed_km_per_s": 2.84, "debye_temperature_K": 332, "minimum_lattice_thermal_conductivity_W_per_m_K": 0.88}, "structure": {"cell": {"a": 7.604, "b": 9.711, "c": 4.994, "beta": 101.29}, "sites": [["Sr", "4g", 0, 0.3012, 0], ["V", "4i", 0.2186, 0, 0.4168], ["O", "2c", 0, 0, 0.5], ["O", "4i", 0.3717, 0, 0.7096], ["O", "8j", 0.2408, 0.143, 0.2331]], "relaxed_in": "r²SCAN", "starting_structure": "a calculated one from the Alexandria database"}, "ground_state": {"method": "r²SCAN", "program": "dft", "energy_above_hull_meV_per_atom": 26, "magnetic_order": "none"}, "notes_on_the_results": {"notes": ["The crystal is so anisotropic that its polycrystal's shear modulus, and what follows from that, is only a rough guide.", "The remaining notes are on the crystal's structure and ground state.", "The crystal lies 26 meV per atom above another structure of this formula, in space group P4_1."]}, "run_times": {"this_property": ["r²SCAN relaxation in a fixed cell for the elastic constants, 9 runs (11 atoms, 120 k-points): from 8 s (4 steps) to 25 s (5 steps) on 16 vCPUs, summing to 2.2 min."]}}